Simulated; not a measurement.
{"formula": "Na2CdOsO6", "space_group": "P2_1/c", "property": "Mössbauer parameters", "of": {"nucleus": "189Os"}, "method": {"name": "r²SCAN", "program": "dft", "known_error": "These runs use's own PAW data, which differ from the ground state's."}, "notes": ["The parameters are for atoms at rest. Velocities are for the γ ray of 36.2 keV. The coupling is eQVzz, for the ground level's tabulated quadrupole moment Q of +860 mb (Stone, IAEA, INDC(NDS)-0833, 2021).", "The isomer shift is against a source of ¹⁸⁹Ir, from the density at the nucleus by a straight line that is fitted to the measured shifts of 5 sites. So few sites, none of them in an alloy, make the known error itself unsure, and three of them are complex ions, which we calculated in salts of our own choice. We haven't compared this nucleus's calculated couplings with measured ones.", "Spin–orbit coupling is left out, which can move the gradients at and beside Os. In our tests it moved some heavy elements' by next to nothing, and Bi's in Bi₂Se₃ by over half.", "Where the asymmetry is near 1, the signs and Vzz's axis say little.", "The remaining notes are on the crystal's structure and ground state.", "The gap of an oxide of Zn, Cd, In or tetravalent Sn in r²SCAN is often half the real one.", "With spin–orbit coupling a gap in r²SCAN is usually too narrow, so it needn't be nearer the real one than the gap without."], "values": {"sites": {"Os": {"isomer_shift_mm_per_s": -2.7, "quadrupole_coupling_mm_per_s": 0.38, "Vzz_1e21_V_per_m2": 0.54, "asymmetry": 0.97}}}, "structure": {"cell": {"a": 5.47, "b": 5.668, "c": 9.564, "beta": 124.82}, "sites": [["Na", "4e", 0.2627, 0.0545, 0.7483], ["Cd", "2a", 0, 0, 0], ["Os", "2d", 0.5, 0, 0.5], ["O", "4e", 0.1741, 0.0378, 0.2775], ["O", "4e", 0.2724, 0.6749, 0.0482], ["O", "4e", 0.3948, 0.228, 0.0601]], "relaxed_in": "r²SCAN", "starting_structure": "a calculated one from the Alexandria database"}, "ground_state": {"method": "r²SCAN", "program": "dft", "energy_above_hull_meV_per_atom": 13, "magnetic_order": "none"}, "notes_on_the_results": {"notes": ["At Os the asymmetry is so near 1 that the quadrupole coupling and Vzz have no sign.", "By Löwdin's projections in the DFT code, Os's d orbitals hold 5.37 electrons, and dxy + dx²−y² − (dxz + dyz)/2 − dz² is −0.01, with z along the axis of Vzz. These counts move charge from anions to cations, so they compare only between sites with like neighbours, and to about 0.03 electron. A positive imbalance makes Vzz more positive, but uneven p orbitals, which aren't counted, often outweigh it."]}, "run_times": {"this_property": ["r²SCAN single point with electric field gradients (20 atoms, 150 k-points): 54 s on 4 vCPUs (Intel Xeon).", "r²SCAN single point (20 atoms, 150 k-points): 15 s on 16 vCPUs (Intel Xeon).", "Together these used 7.6 vCPU-minutes."]}}